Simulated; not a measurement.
{"formula": "Fe2Ti3V(PO4)6", "space_group": "P1", "property": "band gap", "method": {"name": "HSE06, without phonons or spin–orbit coupling", "program": "dft", "known_error": "In our tests on 44 magnetic insulators of 3d metals, HSE06 missed the measured gap, mostly an edge of absorption, by 0.7 eV on average, and was usually too wide."}, "notes": ["HSE06 can hold up moments and open a false gap in a compound that is really a metal, as many with one d electron or a mixed valence are.", "Coordinates of k are in the reciprocal axes of the conventional cell.", "The remaining notes are on the crystal's structure and ground state.", "r²SCAN+U can choose the wrong magnetic order, or give one to a crystal that really has none.", "With a U, an order of the d orbitals can distort a crystal far more than it really does."], "caution": "The crystal's structure or ground state is in some doubt; see the notes after the results.", "structure": {"cell": {"a": 8.43, "b": 8.528, "c": 8.538, "alpha": 60.52, "beta": 60.88, "gamma": 60.9}, "sites": [["Fe", "1a", 0, 0, 0], ["Fe", "1a", 0.4985, 0.4993, 0.4973], ["Ti", "1a", 0.1442, 0.1462, 0.1465], ["Ti", "1a", 0.3581, 0.3591, 0.3567], ["Ti", "1a", 0.855, 0.8543, 0.8535], ["V", "1a", 0.6404, 0.6393, 0.6402], ["P", "1a", 0.0402, 0.4567, 0.7516], ["P", "1a", 0.2509, 0.9562, 0.5461], ["P", "1a", 0.4523, 0.7536, 0.037], ["P", "1a", 0.5479, 0.2503, 0.9571], ["P", "1a", 0.7513, 0.0385, 0.4547], ["P", "1a", 0.9531, 0.5451, 0.2501], ["O", "1a", 0.0078, 0.3838, 0.1806], ["O", "1a", 0.0595, 0.2628, 0.9148], ["O", "1a", 0.088, 0.9339, 0.7407], ["O", "1a", 0.108, 0.5116, 0.3146], ["O", "1a", 0.1809, 0.0089, 0.3843], ["O", "1a", 0.2363, 0.4496, 0.593], ["O", "1a", 0.2549, 0.9155, 0.0603], ["O", "1a", 0.3128, 0.112, 0.5121], ["O", "1a", 0.3859, 0.1795, 0.0088], ["O", "1a", 0.4092, 0.762, 0.5538], ["O", "1a", 0.4464, 0.594, 0.2306], ["O", "1a", 0.4869, 0.6955, 0.8805], ["O", "1a", 0.5138, 0.3115, 0.112], ["O", "1a", 0.554, 0.4096, 0.7632], ["O", "1a", 0.5927, 0.2323, 0.4464], ["O", "1a", 0.6128, 0.8257, 0.9875], ["O", "1a", 0.6926, 0.8806, 0.4883], ["O", "1a", 0.7447, 0.0881, 0.9361], ["O", "1a", 0.7569, 0.5508, 0.4071], ["O", "1a", 0.8224, 0.9881, 0.6149], ["O", "1a", 0.8843, 0.4921, 0.6873], ["O", "1a", 0.9136, 0.0628, 0.2596], ["O", "1a", 0.9348, 0.7389, 0.0863], ["O", "1a", 0.9892, 0.6165, 0.8212]], "relaxed_in": "r²SCAN+U (U = 2.5 eV on Fe, 1.4 eV on Ti and 1 eV on V)", "starting_structure": "a calculated one from the Materials Project"}, "values": {"band_gap_eV": 1.58, "gap_type": "direct", "valence_top_at": "zone-boundary point k = (0.5, 0.5, 0.5)", "conduction_bottom_at": "zone-boundary point k = (0.5, 0.5, 0.5)", "least_direct_gap_eV": 1.58, "sizes_of_the_largest_moments_within_atomic_spheres_μB": {"Fe": 3.56, "V": 1.52, "Ti": 0.68}}, "ground_state": {"method": "r²SCAN+U", "program": "dft", "energy_above_hull_meV_per_atom": 6, "band_gap_eV": 0.76, "magnetic_order": "ferrimagnetic", "kind_of_order_is_decided_in_this_method": false}, "notes_on_the_results": {"notes": ["Both edges belong to the minority spin.", "The remaining notes are on the crystal's structure and ground state.", "The crystal's relaxation began in space group R3 with 36 atoms in the primitive cell, and didn't keep that symmetry.", "The magnetic order is undecided, since the lowest states are too close to rank with confidence."]}, "run_times": {"this_property": ["HSE06 single point with band energies (36 atoms, 3×3×3 k-mesh, bands at 9 k-points, spin-polarised): 2.6 min on 32 vCPUs (AMD EPYC)."]}}